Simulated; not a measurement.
{"formula": "LiCoAs", "space_group": "P4/nmm", "property": "Raman spectrum", "method": {"name": "harmonic modes at Γ, from force constants by displacements in r²SCAN", "program": "The DFT code, with our own scripts for the modes and their symmetries", "known_error": "In our tests on 8 metals, half of 23 measured Raman lines were met within 2.1%, but three were 13 to 15% off."}, "notes": ["Only a few kinds of bond are examined in naming a mode's motion, so it may also stretch others.", "The lines' areas aren't calculated.", "The magnetic order has less symmetry than the atoms, and the modes are averaged over its domains, so any splitting that it causes is left out.", "Scattering by magnons is left out.", "The k-points can move a metal's low modes far: in our tests a denser mesh raised one by half in one metal, and made a large imaginary one real in another.", "The remaining notes are on the crystal's structure and ground state.", "r²SCAN can give a metal moments that are too large, or that the real one lacks, and can choose the wrong order."], "caution": "Some of these results are doubtful; see the notes after them.", "structure": {"origin_choice": 2, "cell": {"a": 3.782, "c": 6.019}, "sites": [["Li", "2c", 0.25, 0.25, 0.3297], ["Co", "2a", 0.75, 0.25, 0], ["As", "2c", 0.25, 0.25, 0.7755]], "relaxed_in": "r²SCAN", "starting_structure": "a calculated one from the Materials Project"}, "values": {"lines_allowed_by_symmetry": 6, "strongest_line_cm-1": null, "strongest_line_percent_of_area": null, "strongest_line_efficiency_1e-9_per_cm_per_sr": null, "total_efficiency_1e-9_per_cm_per_sr": null, "lines": [{"frequency_cm-1": 134, "symmetry": "Eg", "kinetic_energy_and_motion": "As 77%, Co 22%"}, {"frequency_cm-1": 208, "symmetry": "A1g", "kinetic_energy_and_motion": "As 99%"}, {"frequency_cm-1": 209, "symmetry": "B1g", "kinetic_energy_and_motion": "Co 100%; stretches Co–As"}, {"frequency_cm-1": 257, "symmetry": "Eg", "kinetic_energy_and_motion": "Li 53%, Co 39%"}, {"frequency_cm-1": 312, "symmetry": "Eg", "kinetic_energy_and_motion": "Li 46%, Co 39%; stretches Co–As"}, {"frequency_cm-1": 346, "symmetry": "A1g", "kinetic_energy_and_motion": "Li 99%"}], "optical_modes_by_where_symmetry_allows_them": {"Raman": "2A1g + B1g + 3Eg", "infrared": "2A2u + 2Eu"}}, "ground_state": {"method": "r²SCAN", "program": "dft", "energy_above_hull_meV_per_atom": 0, "magnetic_order": "antiferromagnetic"}, "notes_on_the_results": {"notes": ["In r²SCAN the crystal has no gap, so any laser would be in resonance.", "A separate calculation of its harmonic spectrum, by frozen waves, found no imaginary mode at its own wavevectors.", "The remaining notes are on the crystal's structure and ground state.", "In its magnetic order, a distortion strains the crystal by up to 1.2%, which is averaged out in the structure that is given."]}, "run_times": {"this_property": ["r²SCAN finite-difference Γ-point phonons with their ground state (12 atoms, 480 k-points, spin-polarised): 22 min on 16 vCPUs (Intel Xeon)."]}}